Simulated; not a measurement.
{"property": "capture of carriers at a defect's level", "host": "wurtzite GaN", "formula": "GaN", "space_group": "P6_3mc", "defect": "In on a site of Ga next to a vacancy of Ga", "symbol": "In_Ga–v_Ga", "level": "(0/-1)", "series": ["Capture at the levels of In_Ga–v_Ga in wurtzite GaN", "Capture at the (0/-1) level of In_Ga in wurtzite GaN, alone and with a neighbouring defect", "Capture at the (0/-1) level of v_Ga in wurtzite GaN, alone and with a neighbouring defect"], "method": "Every value is calculated by DFT, and not measured, in our plane-wave PAW DFT code. Each is under its method's name: the screened hybrid HSE06; DD-r²SCAN, which is r²SCAN with a share of 1/ε∞ = 0.184 of unscreened exact exchange; the middle-range hybrid HISS; or plain r²SCAN, whose gap is too narrow. The cell has 156 sites, on r²SCAN's lattice, with one mean-value k-point and smooth cutoffs centred on 480 eV (HSE06 and HISS) and 510 eV (DD-r²SCAN and r²SCAN). Each charge's start came from a search of many sites, shapes and spins in r²SCAN and HSE06, on an earlier build. HSE06 relaxed those starts. To find two states that a downhill path joins, one charge's structure is then given the other charge and relaxed. Each method relaxed both states at those spins, and followed each along the line through the minima, with closed shells kept unpolarised. Lower electronic states were searched for at both minima's structures, and not at the other points. The points take a looser SCF tolerance than the default, which moved a test's energy by under 0.2 meV. Where the carrier leaves its orbital on the defect, the difference of the two curves is extended as a straight line. Levels have Kumagai and Oba's correction (Phys. Rev. B 89, 195205), and count from that method's own band edges. The ions beyond the cell are added, as a second vibration that a point charge displaces, to the relaxation energies, Huang–Rhys factors, light, barriers and cross-sections. Cross-sections follow Alkauskas, Yan and Van de Walle (Phys. Rev. B 90, 075202), on each method's anharmonic curves. All take HSE06's electron–phonon coupling with the bands within 26 meV of the edge, uncorrected for the cell's charge, and a point charge's Sommerfeld factor at HSE06's harmonic mean mass. That analysis is by our own code. There is no spin–orbit coupling, dispersion term, vibrational entropy or narrowing of the gap by vibrations.", "lab_check": {"result": "This kind missed most of the marks that were set before it was compared with measurements. Only its levels passed. The figures are HSE06's, mostly for Si, Ge and GaN, and no gate oxide or silicon nitride was checked.", "levels": "Passed in HSE06 and DD-r²SCAN, and missed in the other two. 55 of 57 were found, and missed by 0.13 eV on average (10% of the gap), and by up to 0.67. DD-r²SCAN's missed by 0.13, HISS's by 0.18 and r²SCAN's by 0.28. Differences within a host missed by 0.14 eV, which is 90% of their mean size, though those over 0.2 eV had the right sign in 93% of pairs. The only three in oxides (Ga₂O₃ and ZnO) were all about 0.4 eV too shallow (34 to 71% of their depth). HSE06's gaps of GaN and AlN are 8% too narrow, and the other hybrids' 5 to 16% too wide. Oxides' gaps may be further off.", "relaxation_energies": "Missed. 20 were too large by 0.17 eV on average (53% of the measured mean), as an offset and not a factor, and the other hybrids' were larger still. In GaN about 0.07 eV of that comes from how the measured ones are defined. Changes within a host were good to 28%, and those over 0.1 eV had the right sign in 96% of pairs. Ten phonon energies were 37% too low, largely as they leave out the ions beyond the cell.", "light": "Missed. All 16 energies were too low, by 0.45 eV on average (17%; DD-r²SCAN's missed by 12% and HISS's by 11%) and by up to 1.3 in ZnO, though changes over 0.2 eV within a host all had the right sign. Ten widths in GaN were within 11% on average, but their order was unreliable.", "cross_sections": "Missed badly. 30 of 44 got a value. The 16 that release under three times their relaxation energy were off by a median factor of 10, and by up to 10⁵. The other 14 were off by a median factor of about 6,000, and by up to 10¹⁰ or more, nearly all too low, as were all 7 at attractive centres.", "barriers": "Missed. The cross-sections' own had a value for only 11, which missed by 0.02 eV on average, or as much as their size. Of the 16 classical barriers on the curves, 8 were under 0.1 eV, and the rest were 0.12 to 2.3 eV. So a high barrier or a small cross-section here doesn't show that the real capture is slow."}, "known_error": "A random sample, of 69 levels of 25 defects, was repeated in HSE06 in a cell about twice as large, at one k-point. In gaps over 2 eV the levels moved by 0.3% of the gap on average, the relaxation energies by 1.5% of their mean and the barriers by 5% of theirs. In narrower gaps those were 1.3%, 7% and 27%, the last mostly in a few cases. Cross-sections typically moved under twofold, but at worst by over 10⁵ (in Ge). By the later, fuller set of those repeats, about one in nine distances between the minima, and one in seven Huang–Rhys factors, moved by 10% or more. Searching 26 crossings in all coordinates changed their barriers by about 20% of their mean, and lowered 5 by over 0.1 eV. In a small cell, VASP's HSE06 repeated 172 sums of the two relaxation energies to 0.3% of their mean in the wider gaps, and to 0.5% in the narrower. In one more it ended in another electronic state, and was 55% higher. A barrier that rests on an extended curve is rough. Searching 61 defects again, with three times the random moves, found a lower state at 7 of their 183 stable charges (4%).", "definitions": "Q is the mass-weighted distance along the straight line from the higher charge's minimum (x = 0) to the lower's (x = 1). A charge's relaxation energy is its energy at the other's structure above its own minimum. Its phonon energy is from the cell's curvature along Q about that minimum, and its Huang–Rhys factor counts the phonons in its relaxation. A barrier on the curves is the least classical energy at which the two states meet, with the carrier at its band's edge. Tunnelling or a crossing off the line can make a real activation energy far lower, and a repulsive centre's field adds to it. Marcus's is (released − λ)²/4λ, for the mean relaxation energy λ, where the two are within twofold. A capture is inverted if it releases more than the final charge's relaxation energy. Light's energies are vertical ones, between the level and that band's edge. They're given where they lie in the gap and both charges keep the carrier on the defect, and don't show that it glows. A width is at half height, for a Gaussian. It takes one vibration along the line for all those in the cell, and so is narrower than they would give wherever soft and stiff ones both take part. A cross-section is for direct capture by many phonons alone, into one final structure, and is the coefficient over √(3kT/m), with the density-of-states mass. It leaves out capture through excited or hydrogen-like states, other vibrations, Auger capture and light, so a real one can be far larger. The carrier is taken to be in its band, though many oxides trap holes by themselves. A host's atom between the sites, with an empty site beside it, has sometimes just swung aside by about 1 Å, with its bonds whole. A small v is a vacancy.", "notes_with_values_in_HSE06_unless_they_name_another_method": ["Some of these results are doubtful; see the notes after them."], "band_gap_eV": {"HSE06": 3.21, "DD-r²SCAN": 3.69, "HISS": 4.06, "r²SCAN": 2.36}, "level_above_valence_band_eV": {"HSE06": 1.36, "DD-r²SCAN": 1.65, "HISS": 1.79, "r²SCAN": 0.9}, "distance_between_the_minima_u½Å": {"HSE06": 1.88, "DD-r²SCAN": 1.92, "HISS": 1.96, "r²SCAN": 1.82}, "longest_move_of_an_atom_Å": {"HSE06": 0.11, "DD-r²SCAN": 0.11, "HISS": 0.12, "r²SCAN": 0.11}, "part_of_each_relaxation_energy_from_ions_beyond_the_cell_eV": 0.14, "states": [{"charge": 0, "net_spin_μB": 3, "structure_in_HSE06": "One In lies on a 4-fold site of Ga, with 4 N at 2.06 to 2.15 Å. A 4-fold site of Ga is empty, 3.07 Å from the In.", "relaxation_energy_eV": {"HSE06": 0.5, "DD-r²SCAN": 0.56, "HISS": 0.7, "r²SCAN": 0.39}, "phonon_energy_meV": {"HSE06": 31, "DD-r²SCAN": 32, "HISS": 35, "r²SCAN": 25}, "Huang_Rhys_factor": {"HSE06": 13.0, "DD-r²SCAN": 14.0, "HISS": 18.0, "r²SCAN": 11.0}}, {"charge": -1, "net_spin_μB": 2, "structure_in_HSE06": "One In lies on a 4-fold site of Ga, with 4 N at 2.04 to 2.19 Å. A 4-fold site of Ga is empty, 2.99 Å from the In.", "relaxation_energy_eV": {"HSE06": 0.53, "DD-r²SCAN": 0.61, "HISS": 0.73, "r²SCAN": 0.41}, "phonon_energy_meV": {"HSE06": 33, "DD-r²SCAN": 34, "HISS": 37, "r²SCAN": 28}, "Huang_Rhys_factor": {"HSE06": 13.0, "DD-r²SCAN": 15.0, "HISS": 18.0, "r²SCAN": 11.0}}], "electron_capture": {"reaction": "In_Ga–v_Ga(0) + e⁻ → In_Ga–v_Ga(-1)", "centre": "neutral", "energy_released_eV": {"HSE06": 1.85, "DD-r²SCAN": 2.04, "HISS": 2.26, "r²SCAN": 1.46}, "barrier_rests_on_an_extended_curve_in": "HSE06, DD-r²SCAN, HISS and r²SCAN", "barrier_on_the_curves_eV": {"HSE06": "0.7 to 1.4, by where the extension begins"}, "Marcus's_barrier_eV": {"HSE06": 0.85, "DD-r²SCAN": 0.9, "HISS": 0.84, "r²SCAN": 0.7}, "emitted_light_eV": {"HSE06": 1.31, "DD-r²SCAN": 1.43, "HISS": 1.53, "r²SCAN": 1.05}, "its_width_at_0_K_eV": {"DD-r²SCAN": 0.37, "HISS": 0.43, "r²SCAN": 0.31}, "absorbed_light_that_frees_the_carrier_eV": {"HSE06": 2.35, "DD-r²SCAN": 2.61, "HISS": 2.96, "r²SCAN": 1.85}, "doubts_on_the_cross_section": "The coupling along the line is very weak, as it is where symmetry forbids it, so other vibrations, or a band just past the edge, may carry the capture.", "direct_multiphonon_cross_section_at_300_K_cm²": {"DD-r²SCAN": "under 1e-24", "HISS": 3.4e-24, "r²SCAN": 1.2e-22}, "in_HSE06": {"coupling_eV_per_u½Å": 0.0031, "coupling_taken_at": "In_Ga–v_Ga(-1)", "Sommerfeld_factor_at_300_K": 1.0}}, "hole_capture": {"reaction": "In_Ga–v_Ga(-1) + h⁺ → In_Ga–v_Ga(0)", "centre": "attractive", "energy_released_eV": {"HSE06": 1.36, "DD-r²SCAN": 1.65, "HISS": 1.79, "r²SCAN": 0.9}, "barrier_rests_on_an_extended_curve_in": "HSE06 and HISS", "barrier_on_the_curves_eV": {"DD-r²SCAN": "not found, as the level stops moving"}, "Marcus's_barrier_eV": {"HSE06": 0.34, "DD-r²SCAN": 0.48, "HISS": 0.41, "r²SCAN": 0.16}, "emitted_light_eV": {"HSE06": 0.86, "DD-r²SCAN": 1.09, "HISS": 1.1, "r²SCAN": 0.52}, "its_width_at_0_K_eV": {"HSE06": 0.34, "DD-r²SCAN": 0.34, "HISS": 0.41, "r²SCAN": 0.32}, "absorbed_light_that_frees_the_carrier_eV": {"HSE06": 1.9, "DD-r²SCAN": 2.26, "HISS": 2.53, "r²SCAN": 1.32}, "doubts_on_the_cross_section": "An attractive centre often captures much faster through its hydrogen-like states.", "direct_multiphonon_cross_section_at_300_K_cm²": {"HSE06": 4.5e-18, "HISS": 4.7e-18, "r²SCAN": 1.5e-15}, "its_range_among_the_hybrids_in_decades": 0.0, "in_HSE06": {"coupling_eV_per_u½Å": 0.076, "coupling_taken_at": "In_Ga–v_Ga(-1)", "Sommerfeld_factor_at_300_K": 12.0, "coefficient_at_300_K_cm³_per_s": 4.6e-11, "cross_section_cm²": {"150 K": 3.4e-18, "450 K": 9.1e-18}, "its_activation_energy_near_300_K_eV": 0.03}}, "agreement_between_methods": {"the_level_lies": {"in the gap's lower half": "HSE06, DD-r²SCAN, HISS and r²SCAN"}, "the_lower_barrier_on_the_curves_is": {"the hole's": "HISS and r²SCAN"}, "the_electron's_capture_is": {"inverted": "HSE06, DD-r²SCAN, HISS and r²SCAN"}, "the_hole's_capture_is": {"inverted": "HSE06, DD-r²SCAN, HISS and r²SCAN"}, "range_of_λ_among_the_hybrids_as_percent_of_its_mean": 32}, "atoms_in_HSE06": {"orbital_that_takes_the_carrier": "By Löwdin's projections at x = 0.5 and one k-point, which can make like atoms differ, it has 56% on N7 (mostly p) and 19% on N1 (mostly p), and 4% on the half of the atoms that is furthest from the defect.", "bonds_and_near_distances_that_change_most_Å_from_0_to_-1": ["Ga3–N7 1.944 → 1.869", "N7–Ga1 1.938 → 1.870", "Ga2–N7 1.937 → 1.870", "N7–N5 3.605 → 3.541", "N7–N6 3.613 → 3.549", "N1–N7 3.474 → 3.426", "N4–In1 2.149 → 2.194", "Ga3–N8 1.931 → 1.972", "Ga1–N9 1.926 → 1.959"], "shortest_distances_between_a_vacancy's_neighbours_Å": ["N–N 3.28 → 3.31 (3.18 in the perfect crystal)", "N–N 3.28 → 3.31 (3.18 in the perfect crystal)", "N–N 3.47 → 3.43 (3.18 in the perfect crystal)", "N–N 3.61 → 3.54 (3.18 in the perfect crystal)", "N–N 3.61 → 3.55 (3.18 in the perfect crystal)", "N–N 3.57 → 3.61 (3.18 in the perfect crystal)"], "columns": "atom | place at x = 0, in Å from the defect's middle | move to x = 1, in Å | moments at x = 0 and 1, in μB | Bader charges likewise", "nearest_atoms": ["In1 | 0.77 -0.45 1.25 | -0.03 0.02 -0.07 | 0.01 0.01 | 1.59 1.59", "N1 | -0.94 0.54 0.66 | -0.04 0.03 0.02 | 0.27 0.09 | -1.50 -1.57", "N2 | 2.55 0.52 0.66 | 0.00 0.00 -0.01 | 0.00 0.00 | -1.67 -1.67", "N3 | 0.82 -2.47 0.66 | 0.00 0.00 -0.01 | 0.00 0.00 | -1.67 -1.67", "N4 | 0.82 -0.47 3.40 | 0.00 0.00 -0.03 | 0.01 0.00 | -1.67 -1.68", "N5 | -0.77 2.51 -1.96 | 0.00 0.02 -0.01 | 0.70 0.74 | -1.25 -1.22", "N6 | -2.56 -0.58 -1.96 | -0.02 -0.01 -0.01 | 0.70 0.73 | -1.25 -1.23", "N7 | 1.05 -0.60 -1.95 | -0.09 0.05 0.04 | 0.72 0.04 | -1.25 -1.66", "Ga1 | 0.82 -2.40 -1.26 | 0.02 0.08 -0.04 | 0.02 0.00 | 1.70 1.69", "Ga2 | 2.49 0.49 -1.26 | -0.06 -0.06 -0.04 | 0.02 0.00 | 1.70 1.69", "Ga3 | 0.83 -0.47 -3.88 | 0.01 -0.01 0.10 | 0.03 0.00 | 1.70 1.68", "N8 | -0.76 0.44 -4.47 | 0.01 -0.01 0.00 | 0.02 0.01 | -1.67 -1.67", "N9 | -0.78 -3.25 -1.91 | 0.01 0.00 0.00 | 0.00 0.00 | -1.69 -1.69"]}, "curves_in_HSE06": {"columns": "x | Q in u½Å | the cell's energy in eV above its own minimum, of In_Ga–v_Ga(0) | of In_Ga–v_Ga(-1). Brackets mark a point that the curve leaves out, as one charge's electrons are changing their state there or before it, and a dash one that wasn't obtained.", "points": ["-2.54 | -4.79 | 2.587 | –", "-1.85 | -3.48 | 1.392 | –", "-1.21 | -2.27 | 0.598 | (1.186)", "-0.59 | -1.12 | 0.145 | (0.671)", "0.00 | 0.00 | 0.000 | (0.391)", "0.25 | 0.47 | 0.025 | 0.244", "0.50 | 0.94 | 0.098 | 0.113", "0.75 | 1.41 | 0.213 | 0.029", "1.00 | 1.88 | 0.361 | 0.000", "1.55 | 2.92 | 0.772 | 0.148", "2.10 | 3.96 | (1.384) | 0.607", "2.67 | 5.02 | – | 1.404", "3.26 | 6.13 | – | 2.602"]}, "host_crystal": {"primitive_cell_Å": ["3.1839 0.0000 0.0000", "-1.5920 2.7574 0.0000", "0.0000 0.0000 5.1846"], "supercell_matrix": [[3, -1, 1], [-2, -3, 2], [1, -2, -2]], "nearest_image_Å": 12.6, "means_over_directions_in_r²SCAN": {"optical_permittivity": 5.43, "static_permittivity": 9.95, "mean_longitudinal_optical_phonon_meV": 91}, "masses_of_one_band_and_valley_in_HSE06": {"electron": {"density_of_states": 0.2, "harmonic_mean": 0.2}, "hole": {"density_of_states": 1.4, "harmonic_mean": 0.51}}}, "notes_on_the_results": {"notes_with_values_in_HSE06_unless_they_name_another_method": ["In the search for starts In_Ga–v_Ga(0) had another spin within 0.1 eV, so its spin is undecided.", "In HSE06 the range of the electron's barrier includes an extension from a point at which two orbitals seem to mix, which tends to be too high.", "In HSE06 the carrier changes its orbital on the defect between the minima. The curves keep to one orbital, so barriers beyond that change are less sure.", "In DD-r²SCAN the level stops moving along the line before it reaches the valence band. An excited state, which an extended curve may follow, or other motions could still take it there, so this doesn't show that holes are captured slowly.", "In DD-r²SCAN the carrier moves to other atoms on the way to the valence band, and the curves follow it. Its first orbital might still reach the band."]}, "run_times": ["HSE06 relaxation and search for lower electronic states in our DFT code, 3 runs (155 atoms): 23 to 28 s each on one H100.", "HSE06 in our DFT code: both charges' relaxations, the points of both curves, and the searches for lower electronic states (155 atoms): 201 s on one H100.", "HSE06 relaxation of the perfect supercell, and band edges in the primitive cell, in our DFT code (156 atoms): 19 s on one H200.", "HSE06 electron–phonon couplings with the band edges in our DFT code (155 atoms): 156 s on one H100.", "DD-r²SCAN in our DFT code: both charges' relaxations, the points of both curves, and the searches for lower electronic states (155 atoms): 274 s on one H100.", "DD-r²SCAN relaxation of the perfect supercell, and band edges in the primitive cell, in our DFT code (156 atoms): 17 s on one H200.", "HISS in our DFT code: both charges' relaxations, the points of both curves, and the searches for lower electronic states (155 atoms): 246 s on one H100.", "HISS relaxation of the perfect supercell, and band edges in the primitive cell, in our DFT code (156 atoms): 28 s on one H200.", "r²SCAN in our DFT code: both charges' relaxations, the points of both curves, and the searches for lower electronic states (155 atoms): 1,193 s on 32 vCPUs (AMD EPYC 9755).", "r²SCAN relaxation of the perfect supercell, and band edges in the primitive cell, in our DFT code (156 atoms): 12 s on one H200."]}